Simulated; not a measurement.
{"material": "amorphous Si₄O₅N₂", "defect": "interstitial Ni", "method": "These results are calculated by density functional theory, in the hybrid HSE06 unless a key names another functional. The film is modelled by 6 periodic cells, with no surface, which were chosen from 32 for a low energy, a wide gap and few dangling bonds. First learned NEP potentials quenched them from the melt at about 4 K/ps and a chosen density, with springs against gas molecules, and the learned PET-MAD-S 1.6 annealed those. r²SCAN then aged each by keeping whichever of over 100 local disturbances lowered it, and r²SCAN+rVV10 relaxed it to zero stress. Plain r²SCAN then relaxed its atoms once more. Each site is a random hollow of a cell. The film only relaxes about the defect, and isn't melted or annealed with it, so an impurity that was there during growth may be bonded otherwise. The search can move the defect by a bond or more, and to another place at each charge. Our plane-wave PAW DFT code relaxed each charge at fixed volume and spin, first in r²SCAN (500 eV) from distorted starts and from the neighbouring charges' structures, and then in HSE06 (450 eV) from the best of those, at the k-point (¼, ¼, ¼), with Γ too for the band edges. Spin–orbit coupling and zero-point motion are left out. Charged cells have Kumagai and Oba's correction, and vertical levels that of Gake et al., both in our own code, with the film's dielectric constants from perturbation theory in r²SCAN, at Γ in one to three of its cells.", "known_error": "In our tests, mostly on vacancies, H and main-group guests in oxides and nitrides, a site's thermodynamic level in HSE06 moved by 0.05 eV in VASP at the same structures (root mean square), by 0.2 in a cell four times as large, and by 0.2 with 60% more starts, which moved a mean of six sites by 0.1. Most hardly moved, and a few by 1 eV or more. Those starts moved HSE06's vertical levels by 0.4 eV, and formation energies in both HSE06 and r²SCAN by 0.2, apart from two sites in Si₃N₄. Where we compared them, HSE06's gaps of such cells lay from about 1.5 eV under measured ones (SiO₂ and AlN) to about 1 over (Nb₂O₅), so whether a level near an edge is in a real film's gap isn't settled.", "check_against_measurements": "We found no measured level of an identified defect in an amorphous nitride. In HSE06, eleven vertical levels in amorphous oxides were 0.9 eV from measured absorption, photoemission and detrapping energies (root mean square), which misses our bar of 0.6, though an absorption also has the attraction that these leave out. The error in a change was 1.2 eV, against 2.1 for predicting none. HSE06's thermodynamic levels in two silicate glasses failed against redox potentials in melts: under 80% of pairs were in order, and changes were worse than predicting none. A melt compensates each charge and these cells don't, and the errors follow the defect's charge, by about 1 eV for each unit.", "warnings": ["Some of these results are doubtful; see the notes after them."], "definitions": "A level is the Fermi level at which two relaxed charges are equal in energy, whatever barrier lies between them. A vertical level keeps the atoms of its first charge, and has no attraction between electron and hole. Each method's edges are its own highest filled and lowest empty levels of the same cell with nothing added. They can be tail states, and they and the film's own traps can lie on the miscoordinated atoms that a fast quench leaves. U is the level at which a charge gains an electron less that at which it loses one. It is given only at sites where every carrier is on or beside the defect, and the spin on the Ni changes in both steps with no bond between anions made or broken, so its mean needn't be the difference of the mean levels. A carrier counts as spread if under about half of it lies in a sphere of 15 atoms' volume. So small a cell can't hold a shallow, hydrogen-like state. A state with no unpaired electron is spin-restricted. Each method has its own state of each charge, which is the lowest that it found, except that one with a spread carrier has to be 0.7 eV lower to count, and one with a carrier trapped elsewhere 0.5 eV. Charges that weren't tried can be lower, as the film itself can trap further carriers. A bond is any contact within 0.45 Å of the covalent radii's sum that no third atom bridges at over 80°. Formation energies have the Fermi level at the method's own valence edge, and exchange atoms with fcc Ni. They leave out what the glass itself gained, where undoing the defect shows a gain. If the Ni held all the change, its formal valence would be the charge. An atom's spin or share is that in its Voronoi cell.", "charges_tried": ["+2", "+1", "0"], "charges_left_out_as_too_large_for_the_cell": ["+4", "+3"], "site": "4 of 6", "place_angstrom": [3.23, 0.57, 1.05], "the_host_cells_atoms_by_number_of_bonds_in_r2scan": {"N": {"3": 20}, "O": {"2": 50}, "Si": {"4": 40}}, "structure_before_relaxing_made_from_the_r2scan_host": {"lattice_angstrom": [[11.634, 0.081, 0.13], [0.072, 10.887, 0.218], [0.131, 0.229, 11.407]], "positions_angstrom": {"N1": [5.5, 7.4, 11.11], "N2": [5.78, 10.94, 4.86], "N3": [0.69, 7.97, 0.64], "N4": [2.12, 9.98, 9.23], "N5": [9.8, 7.62, 12.07], "N6": [10.91, 5.09, 2.33], "N7": [3.94, 0.5, 9.6], "N8": [4.57, 8.75, 9.26], "N9": [9.28, 4.69, 0.34], "N10": [4.95, 4.87, 10.03], "N11": [6.13, 4.45, 7.3], "N12": [11.59, 7.49, 3.46], "N13": [0.51, 0.34, 4.69], "N14": [11.84, 6.14, 11.01], "N15": [1.89, 5.86, 1.93], "N16": [-0.2, 3.01, 0.3], "N17": [7.74, 4.02, 9.64], "N18": [2.92, 6.78, 10.64], "N19": [6.68, 0.52, 10.71], "N20": [10.61, 3.16, 5.19], "O21": [3.92, 6.02, 3.93], "O22": [7.98, 4.08, 4.97], "O23": [8.92, 4.46, 7.3], "O24": [6.73, 4.95, 0.52], "O25": [9.63, 2.28, 8.35], "O26": [8.79, 9.92, 0.2], "O27": [10.57, 6.12, 5.68], "O28": [1.85, 9.17, 4.85], "O29": [2.54, 2.8, 7.56], "O30": [9.46, 2.97, 2.76], "O31": [3.2, 11.35, 3.69], "O32": [6.92, 0.56, 2.13], "O33": [2.06, 4.56, 9.42], "O34": [8.93, 7.74, 4.4], "O35": [6.54, 7.03, 8.44], "O36": [5.43, 2.13, 3.46], "O37": [8.08, 1.61, 4.38], "O38": [3.67, 5.8, 7.96], "O39": [4.35, 5.2, 1.32], "O40": [0.36, 2.37, 2.86], "O41": [11.3, 8.68, 9.73], "O42": [5.16, 6.63, 6.15], "O43": [5.59, 2.44, 9.02], "O44": [0.9, 9.08, 7.18], "O45": [1.57, 0.88, 11.17], "O46": [10.46, 4.46, 9.43], "O47": [3.73, 4.32, 5.83], "O48": [0.88, 5.04, 4.41], "O49": [5.04, 1.81, 0.3], "O50": [1.63, 2.74, 5.1], "O51": [3.3, 9.46, 11.58], "O52": [7.85, 8.63, 2.26], "O53": [4.09, 7.69, 2.33], "O54": [0.49, 4.34, 7.08], "O55": [3.92, 1.74, 5.64], "O56": [10.64, 1.11, 10.55], "O57": [4.25, 10.2, 7.05], "O58": [8.82, 10.91, 9.17], "O59": [4.41, 8.71, 4.84], "O60": [7.68, 6.39, 6.2], "O61": [1.29, 9.88, 2.48], "O62": [11.31, 11.01, 8.44], "O63": [7.36, 8.97, 9.81], "O64": [6.49, 8.84, 6.5], "O65": [10.79, 8.93, 5.56], "O66": [0.68, 2.49, 9.22], "O67": [7.64, 2.49, 0.63], "O68": [10.43, 9.51, 2.14], "O69": [8.31, 6.04, 2.57], "O70": [6.32, 7.25, 3.83], "Si71": [7.95, 4.17, 11.35], "Si72": [6.58, 1.28, 0.72], "Si73": [6.5, 7.27, 6.83], "Si74": [11.42, 4.7, 5.72], "Si75": [4.72, 7.48, 3.86], "Si76": [5.26, 1.36, 10.18], "Si77": [3.51, 6.12, 2.35], "Si78": [9.15, 8.89, 1.35], "Si79": [1.83, 10.48, 3.87], "Si80": [2.94, 2.93, 6.01], "Si81": [4.4, 1.12, 4.25], "Si82": [6.09, 8.05, 9.62], "Si83": [3.78, 10.1, 8.61], "Si84": [0.57, 9.61, 8.66], "Si85": [5.26, 9.67, 5.84], "Si86": [7.92, 10.36, 10.37], "Si87": [3.96, 8.17, 10.79], "Si88": [9.54, 5.86, 1.53], "Si89": [7.63, 4.78, 6.4], "Si90": [11.87, 8.76, 2.27], "Si91": [5.44, 5.73, 11.47], "Si92": [0.53, 9.64, 5.71], "Si93": [7.81, 7.39, 3.3], "Si94": [6.11, 3.98, 9.0], "Si95": [10.92, 4.71, 10.96], "Si96": [0.54, 5.82, 3.02], "Si97": [-0.7, 3.27, 1.98], "Si98": [10.08, 0.9, 9.03], "Si99": [10.47, 7.53, 4.8], "Si100": [3.39, 5.48, 9.53], "Si101": [2.67, 10.72, 10.69], "Si102": [0.36, 1.9, 10.71], "Si103": [11.21, 7.77, 11.09], "Si104": [0.3, 2.05, 4.48], "Si105": [6.72, 1.08, 3.67], "Si106": [1.36, 3.61, 8.29], "Si107": [9.04, 2.97, 4.35], "Si108": [9.17, 3.78, 8.72], "Si109": [1.47, 6.44, 0.34], "Si110": [4.63, 5.24, 6.79], "Ni111": [3.23, 0.57, 1.05]}}, "gap_in_hse06_ev": 5.61, "gap_in_r2scan_ev": 4.63, "levels": [{"charges": "+2/+1", "above_valence_edge_in_hse06_ev": 1.25, "below_conduction_edge_in_hse06_ev": 4.36, "above_valence_edge_in_r2scan_ev": 0.58}, {"charges": "+1/0", "above_valence_edge_in_hse06_ev": 3.66, "below_conduction_edge_in_hse06_ev": 1.94, "above_valence_edge_in_r2scan_ev": 2.39}], "vertical_levels": [{"from_charge": "+2", "to_charge": "+1", "above_valence_edge_in_hse06_ev": 2.46, "below_conduction_edge_in_hse06_ev": 3.15}, {"from_charge": "+1", "to_charge": "+2", "above_valence_edge_in_hse06_ev": 0.0, "below_conduction_edge_in_hse06_ev": 5.6}, {"from_charge": "0", "to_charge": "+1", "above_valence_edge_in_hse06_ev": 1.52, "below_conduction_edge_in_hse06_ev": 4.09}], "u_by_charge_in_hse06_ev": {"+1": 2.41}, "states_in_hse06": [{"charge": "+2", "unpaired_electrons": 2, "carriers": "on or beside the defect", "lowest_of_the_charges_tried_at_fermi_levels": "below 1.25 eV", "formation_energy_in_r2scan_ev": -0.27, "correction_included_in_hse06_ev": 1.7, "bonds_of_the_added_Ni": "O at 1.89, O at 1.94, O at 2.02, O at 2.24 Å", "atoms_with_most_spin": [{"atom": "Ni111", "spin": 1.79}], "other_minima": [{"uncorrected_energy_over_this_in_hse06_ev": 0.34, "unpaired_electrons": 2}], "unpaired_electrons_tried_in_either_method": [0, 2], "starts": {"HSE06": 2, "r²SCAN": 17}, "largest_force_ev_per_angstrom": 0.016, "relaxed_positions_of_atoms_that_moved_over_0.15_angstrom": {"O31": [3.24, 11.14, 3.58], "O42": [5.18, 6.59, 6.0], "O53": [4.02, 7.72, 2.56], "O55": [3.77, 1.64, 5.52], "O61": [1.43, 9.76, 2.5], "Si75": [4.77, 7.29, 4.21], "Ni111": [3.31, -1.45, 1.9]}}, {"charge": "+1", "unpaired_electrons": 1, "carriers": "on or beside the defect", "lowest_of_the_charges_tried_at_fermi_levels": "above 1.25 eV and below 3.66 eV", "formation_energy_in_r2scan_ev": 0.32, "correction_included_in_hse06_ev": 0.5, "bonds_of_the_added_Ni": "O at 1.89, O at 1.99, O at 2.01 Å", "atoms_with_most_spin": [{"atom": "Ni111", "spin": 0.96}], "other_minima": [{"uncorrected_energy_over_this_in_hse06_ev": 0.32, "unpaired_electrons": 1}, {"uncorrected_energy_over_this_in_hse06_ev": 0.38, "unpaired_electrons": 1}], "unpaired_electrons_tried_in_either_method": [1, 3], "starts": {"HSE06": 3, "r²SCAN": 18}, "largest_force_ev_per_angstrom": 0.029, "relaxed_positions_of_atoms_that_moved_over_0.15_angstrom": {"O21": [3.97, 5.83, 3.96], "O53": [4.23, 7.57, 2.49], "Si75": [4.81, 7.26, 4.11], "Ni111": [2.9, -1.95, 1.9]}}, {"charge": "0", "unpaired_electrons": 0, "carriers": "on or beside the defect", "lowest_of_the_charges_tried_at_fermi_levels": "above 3.66 eV", "formation_energy_in_r2scan_ev": 2.71, "bonds_of_the_added_Ni": "O at 1.90, O at 1.90, Si at 2.15 Å", "other_minima": [{"uncorrected_energy_over_this_in_hse06_ev": 0.12, "unpaired_electrons": 0}, {"uncorrected_energy_over_this_in_hse06_ev": 0.29, "unpaired_electrons": 2}], "unpaired_electrons_tried_in_either_method": [0, 2], "starts": {"HSE06": 3, "r²SCAN": 24}, "largest_force_ev_per_angstrom": 0.036, "relaxed_positions_of_atoms_that_moved_over_0.15_angstrom": {"N4": [2.16, 10.13, 9.25], "N7": [4.18, 0.35, 9.42], "N8": [4.44, 8.59, 9.12], "N19": [6.79, 0.69, 10.69], "O24": [6.77, 5.16, 0.46], "O63": [7.15, 9.16, 9.74], "O67": [7.44, 2.67, 0.75], "Si101": [2.89, 10.83, 10.71], "Ni111": [3.08, 1.39, 0.38]}}], "notes_on_the_results": {"warnings": ["HSE06 often shares a hole between two O in silica, as at five of our six sites of Al there, where spin resonance finds it on one."]}}